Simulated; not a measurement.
{"formula": "Ca2PdAuN", "space_group": "P4/mmm", "property": "relaxed structure and formation energy", "method": {"name": "r²SCAN", "program": "dft", "known_error": "On compounds other than oxides and halides in our tests, it missed measured formation enthalpies by 0.06 eV per atom and volumes by 1.6% on average. Its competing phases and elements may have used any of our builds. Put on one zero, their energies agreed within 0.13 meV per atom in nine of ten, but about one magnetic run in fifty ended in another state."}, "notes": ["A learned potential took the relaxation's first steps, and DFT finished it. No distortion of lower symmetry was looked for, except any that an order of spins or orbitals brings, so the crystal may be unstable against one.", "The values with spin–orbit coupling rest on a further run, with no atom moved and the spins started along c. All the others leave it out.", "The hull is built from a list of measured and predicted phases of these elements, in the same method. Most of those were relaxed by a learned potential and then loosely by DFT, which in a few left the potential's cell as it was.", "In our tests the cohesive energies of 22 transition metals missed by 0.4 eV per atom on average, and a compound carries its elements' errors in proportion.", "The states at the Fermi level are averaged over about 0.1 eV.", "The formation energy is relative to fcc Ca, fcc Pd (ferromagnetic in r²SCAN, unlike the real metal; the moments lower that metal by about 10 meV per Pd atom), fcc Au and N₂ molecules.", "Our list of phases has no other structure of this formula, so none was compared."], "caution": "Some of these results are doubtful; see the notes after them.", "values": {"formation_energy_eV_per_atom": -0.741, "energy_above_hull_meV_per_atom": 61, "cohesive_energy_eV_per_atom": 4.04, "band_gap_eV": 0.0, "states_at_fermi_level_per_eV_per_atom": 0.34, "unenhanced_sommerfeld_coefficient_mJ_per_K2_per_mol_of_atoms": 0.8, "density_g_per_cm3": 6.93, "volume_Å3_per_atom": 19.04, "magnetic_order": "antiferromagnetic", "kind_of_order_is_decided_in_this_method": true, "net_moment_μB_per_formula_unit": 0.0, "formation_energy_with_spin_orbit_eV_per_atom": -0.734, "band_gap_with_spin_orbit_eV": 0.0, "states_at_fermi_level_with_spin_orbit_per_eV_per_atom": 0.37, "dimensions_of_bonding": 3, "is_polar": false, "nearest_neighbours_Å": {"Pd–N": 1.99, "Ca–N": 2.44, "Ca–Au": 3.15}, "neighbours": {"Ca": "2 N at 2.44 Å (180° apart), 4 Pd at 3.15 Å and 4 Au at 3.15 Å", "Pd": "2 N at 1.99 Å (180° apart), 8 Ca at 3.15 Å and 4 Au at 3.46 Å", "Au": "8 Ca at 3.15 Å and 4 Pd at 3.46 Å [cuboctahedron]", "N": "2 Pd at 1.99 Å (180° apart) and 4 Ca at 2.44 Å [NPd₂Ca₄ octahedron]"}, "shortest_distances_of_other_pairs_Å": {"Ca–Ca": 3.46, "Pd–Pd": 3.98, "Au–Au": 3.98}, "lowest_mixture_of_other_formulas": [{"formula": "Ca2AuN", "space_group": "Cmcm", "share_of_atoms": 0.444, "formation_energy_eV_per_atom": -0.92, "structure_is_from": "the Materials Project"}, {"formula": "Ca2Pd3Au", "space_group": "R-3m", "share_of_atoms": 0.356, "formation_energy_eV_per_atom": -0.747, "structure_is_from": "Alexandria"}, {"formula": "CaN2", "space_group": "I4/mmm", "share_of_atoms": 0.133, "formation_energy_eV_per_atom": -0.648, "structure_is_from": "the Materials Project"}, {"formula": "Ca2Pd3Au4", "space_group": "Fmmm", "share_of_atoms": 0.067, "formation_energy_eV_per_atom": -0.624, "structure_is_from": "Alexandria"}], "energy_above_that_mixture_meV_per_atom": 61}, "structure": {"cell": {"a": 4.889, "c": 3.982}, "sites": [["Ca", "2e", 0, 0.5, 0.5], ["Pd", "1a", 0, 0, 0], ["Au", "1c", 0.5, 0.5, 0], ["N", "1b", 0, 0, 0.5]], "relaxed_in": "r²SCAN", "before_relaxation": {"source": "a calculated one from the Alexandria database", "space_group": "P4/mmm", "cell": {"a": 4.946, "c": 4.005}, "sites": [["Ca", "2e", 0, 0.5, 0.5], ["Pd", "1a", 0, 0, 0], ["Au", "1c", 0.5, 0.5, 0], ["N", "1b", 0, 0, 0.5]]}}, "notes_on_the_results": {"notes": ["Only some starts reach its moments, and DFT often gives such a metal moments that the real one lacks, so this one's may not be real."]}, "run_times": {"relaxation_and_ground_state": ["The learned potential PET-MAD, first guess at the structure, which DFT may not use (5 atoms): 16 s on 4 vCPUs (AMD EPYC).", "r²SCAN single point, 16 runs: from 6 s (5 atoms, 96 k-points, spin-polarised) to 36 s (10 atoms, 192 k-points, spin-polarised, light settings) on 4 vCPUs (AMD EPYC), summing to 4.3 min.", "r²SCAN relaxation, 2 runs (5 atoms): 19 s (896 k-points, 4 steps) and 20 s (384 k-points, spin-polarised, 5 steps) on 4 vCPUs (AMD EPYC).", "r²SCAN relaxation (10 atoms, 448 k-points, spin-polarised, 4 steps): 20 s on 16 vCPUs (AMD EPYC).", "r²SCAN single point with band energies (10 atoms, 448 k-points, bands at 138 k-points, spin-polarised): 21 s on 16 vCPUs (AMD EPYC).", "r²SCAN single point with density of states (10 atoms, 108 k-points, 864-point k-mesh for the density of states, spin-polarised): 25 s on 16 vCPUs (Intel Xeon).", "r²SCAN+SOC single point with density of states (10 atoms, 108 k-points, 864-point k-mesh for the density of states): 25 s on 16 vCPUs (AMD EPYC).", "Together these used 45 vCPU-minutes."]}}